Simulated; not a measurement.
{"formula": "Nb2Co5Ir", "space_group": "Amm2", "property": "magnetic moments under pressure", "method": {"name": "r²SCAN, from cells of slightly less and more volume with the shape and atoms relaxed, at 0 K", "program": "dft", "known_error": "In our tests of r²SCAN on three strongly magnetic metals, the net moment's fall with pressure was within 12% of the measured one in two of them, but three times too small in YFe₂, and in 29 crystals whose d ln m/d ln V was 1 or more, another meta-GGA found no magnetic order in half, and typically differed by a factor of two in the rest."}, "notes": ["The values leave out spin–orbit coupling.", "The remaining notes are on the crystal's structure and ground state.", "r²SCAN puts the magnetic metals Cr, Fe and Co too low in energy beside many of their compounds, so one that has been made can seem unstable, most of all where that element is among its competing phases.", "A non-collinear magnetic order, of which none was calculated, may be lower.", "r²SCAN can give a metal moments that are too large, or that the real one lacks, and can choose the wrong order."], "caution": "The crystal's structure or ground state is in some doubt; see the notes after the results.", "structure": {"cell": {"a": 4.229, "b": 5.284, "c": 9.06}, "sites": [["Nb", "2a", 0, 0, 0], ["Nb", "2b", 0.5, 0, 0.3298], ["Co", "2a", 0, 0, 0.5031], ["Co", "4d", 0, 0.2445, 0.7397], ["Co", "4e", 0.5, 0.2391, 0.5788], ["Ir", "2b", 0.5, 0, 0.8199]], "relaxed_in": "r²SCAN", "starting_structure": "a calculated one from the Open Quantum Materials Database"}, "values": {"log_moment_slope_with_log_volume": 3.39, "hydrostatic_bulk_modulus_GPa": 205}, "ground_state": {"method": "r²SCAN", "program": "dft", "energy_above_hull_meV_per_atom": 55, "magnetic_order": "antiferromagnetic"}, "notes_on_the_results": {"notes": ["With 2% less and more volume (steps of 0.02 in ln V), and the shape and atoms relaxed, in the same magnetic order, the pressure changes by +4.30 and −3.91 GPa, which is a bulk modulus of 205 GPa. Each 1% of volume changes a by 0.33%, b by 0.33% and c by 0.34%.", "The integral of the spin density's size, which is 0.87 μB per atom, changes by −7.07% when squeezed and by +6.49% when stretched, so d ln m/d ln V is 3.39.", "The remaining notes are on the crystal's structure and ground state.", "In its magnetic order, a distortion strains the crystal by up to 0.5% and shifts atoms by up to 0.03 Å, which is averaged out in the structure that is given."]}, "run_times": {"this_property": ["r²SCAN relaxation in a fixed cell, 7 runs (16 atoms, 448 k-points, spin-polarised): from 73 s (4 steps) to 5.9 min (7 steps) on 16 vCPUs, summing to 22 min."]}}